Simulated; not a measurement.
{"formula": "RbCaScCl6", "space_group": "P-31c", "property": "spin–orbit splittings at the band edges", "method": {"name": "r²SCAN with spin–orbit coupling", "program": "dft", "known_error": "In our tests on 11 semiconductors with no atom heavier than tellurium, r²SCAN's split-off energies were typically 5% under the measured ones (in Carrier and Wei, arXiv:cond-mat/0403409), while its gaps are usually too narrow, and its spin splittings have had only one test against measurement (Sakano et al., arXiv:1205.3005)."}, "notes": ["The bands, and so the gap, were made self-consistent with spin–orbit coupling, with no atom moved.", "The crystal has an inversion, which with time reversal keeps every level twofold, so no band's spins are split.", "Coordinates of k are in the reciprocal axes of the conventional cell.", "The remaining notes are on the crystal's structure and ground state.", "The gap of a halide in r²SCAN+rVV10 is typically 25 to 35% too narrow, by our tests."], "values": {"r²SCAN_gap_without_the_coupling_eV": 4.74, "r²SCAN_gap_with_the_coupling_eV": 4.73, "valence_top_at": "near k = (0.37, 0, 0)", "conduction_bottom_at": "near k = (0.29, 0.25, 0.5)", "valence_spin_splitting_meV": 0, "valence_spin_splitting_coefficient_α_eV_Å": 0, "conduction_spin_splitting_meV": 0, "conduction_spin_splitting_coefficient_α_eV_Å": 0}, "structure": {"cell": {"a": 6.852, "c": 13.732}, "sites": [["Rb", "2b", 0, 0, 0], ["Ca", "2c", "1/3", "2/3", 0.25], ["Sc", "2d", "2/3", "1/3", 0.25], ["Cl", "12i", 0.0246, 0.3851, 0.6439]], "relaxed_in": "r²SCAN+rVV10", "starting_structure": "a calculated one from the Alexandria database"}, "ground_state": {"method": "r²SCAN+rVV10", "program": "dft", "energy_above_hull_meV_per_atom": 22, "magnetic_order": "none"}, "notes_on_the_results": {"notes": ["Without the coupling, neither edge is a threefold level that lies clear of the other bands, so no split-off energy is given."]}, "run_times": {"this_property": ["r²SCAN single point, 2 runs (18 atoms): 14 s (75 k-points) and 26 s (32 k-points) on 4 vCPUs.", "r²SCAN single point with band energies, 2 runs (18 atoms, 32 k-points): 9 s (bands at 30 k-points) and 21 s (bands at 19 k-points) on 16 vCPUs.", "r²SCAN single point with band energies (18 atoms, 32 k-points, bands at 12 k-points): 13 s on 4 vCPUs (AMD EPYC).", "r²SCAN+SOC single point with band energies (18 atoms, 32 k-points, with a search for the band edges over many further k-points): 10 s on 16 vCPUs (AMD EPYC).", "Together these used 14 vCPU-minutes."]}}